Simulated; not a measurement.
{"title": "Cl* → Cl(g), at a surface Ga atom on GaAs(110)", "sort": "desorption of a radical", "process": "epitaxy on GaAs from the vapour, or its doping, pretreatment or contamination", "equation": "Cl* → Cl(g)", "surface": "GaAs(110): unreconstructed, and the face of cleavage rather than the usual one of growth. It is clean but for the reacting site. The site is two bonded surface atoms (Ga and As), of which the first bears Cl and the second nothing. The step takes place at the first of those two atoms. In the equation, * marks a group on the surface.", "series": [{"series": "desorption of a radical, as the reaction changes (crystal: GaAs; face: (110); cover of the other sites: none; other atom's group: nothing; at a surface Ga atom)", "what_changes": "the reaction", "here": "Cl* → Cl(g)"}, {"series": "desorption of a radical, as the face changes (reaction: Cl* → Cl(g); crystal: GaAs; cover of the other sites: none; other atom's group: nothing)", "what_changes": "the face", "here": "(110), at a surface Ga atom"}, {"series": "desorption of a radical, as the crystal changes (reaction: Cl* → Cl(g); face: (110); cover of the other sites: none; other atom's group: nothing)", "what_changes": "the crystal", "here": "GaAs, at a surface Ga atom"}], "method": {"slab": "The slab has 5 atomic layers, and was built at the bulk's r²SCAN+rVV10 lattice constants. Its lowest layer is held, as is the underside's ending of H. The top's reconstruction and cover were chosen, and weren't tested against others. For this record DFT relaxed all but the 24 held atoms of the slab's 73 (Ga₃₀As₃₀H₁₂Cl), in a periodic cell of 11.98 by 11.30 Å at 90° (1.35 nm²) that is 25 Å high.", "dft": "Plane-wave PAW DFT in our DFT code, with a cutoff of 510 eV (around which the plane waves fade out), a 2×2 mesh of k-points shifted from Γ by 0.5 and 0.5 of a step, Gaussian smearing of 0.02 eV and a dipole correction. Each gas is one molecule in a box, at the same cutoff. Structures were converged on r²SCAN+rVV10's own forces, to 0.03 eV/Å unless a doubt says otherwise, by our optimiser, in which a learned potential only chooses the next point. Each energy is then a single point with a search for lower electronic states, magnetic ones included. The values in HSE06-D3(BJ), rev-vdW-DF2, RPBE and ωB97M-V are such single points on r²SCAN+rVV10's structures, and not those methods' own minima or saddles. RPBE has no dispersion term, so can put a state that dispersion binds, as it does a large adsorbed molecule, far too high.", "search": "Where a state's sites or forms were searched, that was done with the potential PET-MAD (PET-MAD-S 1.6, learned from r²SCAN without spin), with D3(BJ) added. DFT relaxed the lowest few, and its lowest is given, passing over any that were seen to have split or swapped atoms. A lower form may exist."}, "known_errors": ["Too few measurements were found to check this sort of step. Against the measured barrier to methyl's desorption from GaAs(001), whose face and coverage needn't be ours, r²SCAN+rVV10 was 0.37 eV too low (19% of its size). On the same structures the error was 0.26 eV (13%) in HSE06-D3(BJ), 0.36 eV (18%) in rev-vdW-DF2, 0.74 eV (38%) in RPBE.", "On our structures, mostly of non-metals, VASP's single points repeated 133 of r²SCAN+rVV10's barriers to 0.008 eV on average (1% of their mean size), and 159 reaction energies to 0.012 eV (1%). A finer k-mesh moved such values by under 0.01 eV on average (under 1%), and by 0.17 eV at most.", "Energies are electronic ones, extrapolated to no smearing, with no zero-point, thermal or entropy terms and no spin–orbit coupling. They hold for this slab and coverage, and the slab's size wasn't varied for this case."], "values": [{"quantity": "desorption energy", "definition": "The energy that it takes to break the Ga–Cl bond and carry the radical to the gas, with the surface relaxed before and after. No path between the two was calculated.", "eV": {"r²SCAN+rVV10": 2.68, "HSE06-D3(BJ)": 2.44, "rev-vdW-DF2": 2.72, "RPBE": 2.29}, "agreement": "The slab's 3 methods with dispersion agree on the sign, and span 0.28 eV, or 10% of r²SCAN+rVV10's value. RPBE, without dispersion, has the same sign as r²SCAN+rVV10."}], "notes": ["HSE06-D3(BJ)'s values are less sure, since the program warned of the state “the surface before” (gap may close)."], "states": {"about": "All of these are r²SCAN+rVV10's, unless a key names another method. An atom's number is its place in the cell, and a bonded neighbour is any atom within about 1.3 times the sum of the covalent radii, which at a saddle can be a mere contact. Atoms' moments are Hirshfeld's. A slab's gap and edges are those of the whole thin slab at its k-points, surface states and underside included, so they aren't the material's own. Those points omit Γ, so they can overstate even the slab's gap, and serve only to compare states. The dipole is the whole cell's, and is positive where its positive end is on top.", "each": [{"state": "the surface before", "formula": "Ga₃₀As₃₀H₁₂Cl", "forms_relaxed_by_dft": 2, "bonded_neighbours_Å": {"Ga5": "Cl73 2.20, As2 2.46, As3 2.47, As17 2.47", "Cl73": "Ga5 2.20"}, "bader_charges_e": {"Ga5": 0.95, "Cl73": -0.63}, "moments_muB": {"cell": 0.99}, "gap_eV": {"r²SCAN+rVV10": 0.07, "HSE06-D3(BJ)": 0.17}, "band_edges_from_the_vacuum_eV": {"HSE06-D3(BJ)": {"highest_filled": -6.06, "lowest_empty": -5.89}}, "dipole_e_Å": -0.51, "positions_Å": "As2 4.00 1.18 15.47; As3 7.97 1.20 15.46; Ga5 5.98 2.64 15.24; As17 5.99 4.14 13.27; Cl73 5.98 4.03 16.95"}, {"state": "the surface after", "formula": "Ga₃₀As₃₀H₁₂", "forms_relaxed_by_dft": 2, "bonded_neighbours_Å": {"Ga5": "As17 2.41, As2 2.42, As3 2.42"}, "bader_charges_e": {"Ga5": 0.68}, "gap_eV": {"r²SCAN+rVV10": 1.73, "HSE06-D3(BJ)": 2.11}, "band_edges_from_the_vacuum_eV": {"r²SCAN+rVV10": {"highest_filled": -5.48, "lowest_empty": -3.75}, "HSE06-D3(BJ)": {"highest_filled": -5.66, "lowest_empty": -3.54}}, "dipole_e_Å": -0.12, "positions_Å": "As2 3.99 1.15 15.49; As3 7.98 1.15 15.49; Ga5 5.98 2.34 14.82; As17 5.99 4.17 13.25"}, {"state": "Cl in the gas", "formula": "Cl", "bonded_neighbours_Å": {"Cl1": "none"}, "bader_charges_e": {"Cl1": 0.0}, "moments_muB": {"molecule": 1.0, "Cl1": 1.0}}]}, "run_times": ["relaxations with the learned potential PET-MAD and D3(BJ), 2 runs (72 to 73 atoms): 32 to 36 s each on 8 vCPUs (AMD EPYC, Intel Xeon).", "r²SCAN+rVV10 relaxation in our DFT code, with the learned potential PET-MAD choosing the steps, 4 runs (72 to 73 atoms): 54 to 477 s each on 16 vCPUs (AMD EPYC, Intel Xeon).", "r²SCAN+rVV10 single point in our DFT code, with a search for lower electronic states, 4 runs (72 to 73 atoms): 103 to 396 s each on 16 vCPUs (AMD EPYC, Intel Xeon).", "rev-vdW-DF2 single point in our DFT code, with a search for lower electronic states, 2 runs (72 to 73 atoms): 115 to 219 s each on 16 vCPUs (Intel Xeon).", "RPBE single point in our DFT code, with a search for lower electronic states, 2 runs (72 to 73 atoms): 56 to 187 s each on 16 vCPUs (AMD EPYC).", "HSE06-D3(BJ) single point in our DFT code, with a search for lower electronic states (73 atoms): 29 s on one H100.", "HSE06-D3(BJ) single point in our DFT code, with a search for lower electronic states (72 atoms): 862 s on 16 vCPUs (Intel Xeon).", "ωB97M-V single point in our DFT code, with a search for lower electronic states (72 atoms): 2,926 s on 16 vCPUs (AMD EPYC).", "r²SCAN+rVV10 relaxation of a molecule in our DFT code, with the learned potential PET-MAD choosing the steps (1 atoms): 79 s on 8 vCPUs (AMD EPYC).", "r²SCAN+rVV10 single point of a molecule in our DFT code, with a search for lower electronic states (1 atoms): 112 s on 8 vCPUs (AMD EPYC).", "rev-vdW-DF2 single point of a molecule in our DFT code, with a search for lower electronic states (1 atoms): 89 s on 8 vCPUs (AMD EPYC).", "RPBE single point of a molecule in our DFT code, with a search for lower electronic states (1 atoms): 29 s on 8 vCPUs (AMD EPYC).", "HSE06-D3(BJ) single point of a molecule in our DFT code, with a search for lower electronic states (1 atoms): 28 s on 8 vCPUs (AMD EPYC).", "ωB97M-V single point of a molecule in our DFT code, with a search for lower electronic states (1 atoms): 81 s on 8 vCPUs (AMD EPYC)."]}